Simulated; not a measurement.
{"formula": "Ag2HgSnSe2S2", "space_group": "Fmm2", "property": "effective masses", "method": {"name": "HSE06 with spin–orbit coupling and without phonons, as the bare bands' conductivity masses, averaged over each edge's carriers at 300 K", "program": "dft"}, "notes": ["Coordinates of k are in the reciprocal axes of the conventional cell.", "The remaining notes are on the crystal's structure and ground state.", "r²SCAN+rVV10 puts Cu's and Ag's filled d levels too high, so such a compound's gap is typically 0.6 to 1.1 eV too narrow, and can close."], "caution": "Some of these results are doubtful; see the notes after them.", "structure": {"cell": {"a": 8.166, "b": 8.421, "c": 12.063}, "sites": [["Ag", "8b", 0.25, 0.25, 0], ["Hg", "4a", 0, 0, 0.2337], ["Sn", "4a", 0, 0, 0.734], ["Se", "8c", 0, 0.2415, 0.8607], ["S", "8d", 0.2375, 0, 0.6119]], "relaxed_in": "r²SCAN+rVV10", "starting_structure": "a calculated one from the Open Quantum Materials Database"}, "values": {"electron_mass_mₑ": 0.11, "electron_mass_in_the_lightest_direction_mₑ": 0.1, "electron_mass_in_the_heaviest_direction_mₑ": 0.11, "electron_density_of_states_mass_mₑ": 0.097, "effective_density_of_conduction_states_at_300_K_per_cm3": 7.6e+17, "hole_mass_mₑ": 0.5, "hole_mass_in_the_lightest_direction_mₑ": 0.21, "hole_mass_in_the_heaviest_direction_mₑ": 5.0, "hole_density_of_states_mass_mₑ": 0.75, "effective_density_of_valence_states_at_300_K_per_cm3": 1.6e+19}, "ground_state": {"method": "r²SCAN+rVV10", "program": "dft", "energy_above_hull_meV_per_atom": 33, "magnetic_order": "none"}, "notes_on_the_results": {"notes": ["Electrons at 300 K, from the DFT code's levels in HSE06, with spin–orbit coupling. The sums are on a k-mesh of 62,720 points, which is filled where there are carriers. HSE06's levels were found at 53 distinct points, and give a gap of 0.57 eV. The electrons lie in one valley at Γ.", "Over all their valleys, the conductivity mass is 0.10 mₑ along b, 0.11 along a and 0.11 along c, with a harmonic mean of 0.11. The density-of-states mass is 0.097 mₑ, and so the complexity factor is 0.9, which is that mass over the conductivity mass's harmonic mean in all three directions, both unrounded, to the power 3/2. Among the calculated states within 0.1 eV of the edge, the next band lies at least 2.48 eV higher at the same wavevector.", "By our limits, HSE06 was made self-consistent on a thinned k-mesh here. In our tests such a mesh left light masses up to 7% off where the direct gap was under 0.8 eV.", "The least direct gap is only 0.57 eV. Light masses often go nearly as that gap, and then share HSE06's error in it. Their mean at 300 K can be well above the mass at the edge itself.", "Holes at 300 K, from the DFT code's levels in HSE06, with spin–orbit coupling. The sums are on a k-mesh of 9,600 points, which is filled where there are carriers. HSE06's levels were found at 206 distinct points, and give a gap of 0.57 eV. The holes lie in one valley at Γ. Another maximum is 0.23 eV further from the gap, in one valley at the zone-boundary point k = (1, 0, 0).", "Over all their valleys, the conductivity mass is 0.21 mₑ along a, 0.87 along c and 4.98 along b, with a harmonic mean of 0.50. The density-of-states mass is 0.75 mₑ, and so the complexity factor is 1.8, which is that mass over the conductivity mass's harmonic mean in all three directions, both unrounded, to the power 3/2. Among the calculated states within 0.1 eV of the edge, the next band lies at least 0.11 eV lower at the same wavevector.", "The least direct gap is only 0.58 eV. Light masses often go nearly as that gap, and then share HSE06's error in it. Their mean at 300 K can be well above the mass at the edge itself."], "on_the_method": {"known_error": "We have no test on so narrow a gap, and in our tests on 15 crystals without moments and with gaps over 1 eV, HSE06's electron masses were typically 10% from the measured ones, while holes' are less sure."}}, "run_times": {"this_property": ["HSE06 single point with band energies, 2 runs (8 atoms, 75 k-points): 30 s (bands at 4 k-points) and 31 s (bands at 1 k-point) on 16 vCPUs (AMD EPYC).", "HSE06 single point (8 atoms, 75 k-points): 43 s on 16 vCPUs (AMD EPYC).", "r²SCAN single point with band energies, 2 runs (8 atoms, 32 k-points, bands at 45 k-points): 17 to 19 s each on 4 vCPUs (AMD EPYC).", "HSE06+SOC single point with band energies, 35 runs (8 atoms, 32 k-points): from 1.9 min (bands at 2 k-points) to 6.8 min (bands at 12 k-points) on 16 vCPUs (AMD EPYC), summing to 2.1 h.", "Together these used 34 vCPU-hours."]}}